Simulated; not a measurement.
{"material": "amorphous SiO₂/largely crystalline HfO₂ with an oxide layer of 75% Ge and 25% B", "family": "dipole layers between amorphous silica and largely crystalline hafnia", "design": {"dopant": "Ge", "codopant": "B", "share": 25}, "added_cations_1e14_per_cm2": {"B": 1.81, "Ge": 5.44}, "method": "Learned potentials made this structure. NEP89 quenched the two films, and PET-MAD relaxed them, and then, with every mass set to 25 u, melted the middle of the stack at 5000 K, held it at 3200 K for 4.5 ps, cooled it to 1400 K in 9 ps and then to 100 K, and relaxed it. r²SCAN at 500 eV (PAW, Γ point, dipole correction) then relaxed it for up to 12 steps, towards 0.12 eV/Å. Atoms tagged 0 stayed where the potentials put them, and those tagged 2 moved as one body. The undoped stacks' and crystalline oxides' values were calculated beforehand in the DFT code, with the same PAW files. A threshold shift is the vacuum step of a blank, which is the same stack with a layer of HfO₂, less this stack's.", "check_against_measurements": "This method missed its check: for six elements, differences between mean shifts were 0.32 V off, where 0.25 was allowed and predicting no change gives 0.44. That supports a large change's direction, and not its size. The other quantities are unchecked. No measured shift was compared for B. No measured shift was compared for Ge.", "limits": "There is no silicon channel, gate metal or fixed charge, and the layer was put at the interface by hand. The potentials have no explicit long-range electrostatics. PET-MAD's energies favour large dipoles more than r²SCAN's do, so it probably exaggerates differences between layers. The slab's free faces can set its gap. The melt's height is fixed by an assumed volume for each oxide, which the added thickness mostly repeats.", "note": "This is one small glass. Its step scatters from glass to glass by 0.6 to 1.2 V, depending on the layer, so only the mean of many is a prediction. A state's shares are as the DFT code divides it among the atoms, and another division would give other shares.", "zero_of_the_shifts": "The blank only adds HfO₂ to HfO₂, which should shift nothing, yet its vacuum step lies 0.26 ± 0.05 V from that of the stack with no layer, for an unknown cause. So the zero of these shifts is unsure by about that much, and those from the blank were mostly more negative than the measured ones. This layer's mean shift is negative from the blank and positive from the stack with no layer, so the calculation doesn't show which way it moves a threshold.", "threshold_shift_of_all_cells_V": {"mean": -0.161, "standard_error": 0.087, "cells": 124, "mean_from_the_stack_with_no_layer": 0.099}, "r2SCAN": {"vacuum_step_hafnia_less_silica_eV": 2.646, "slab_gap_eV": 0.986, "highest_filled_state_shares": {"O": 0.95, "Si": 0.0, "Hf": 0.05, "B": 0.0, "Ge": 0.0}, "lowest_empty_state_shares": {"O": 0.59, "Si": 0.41, "Hf": 0.0, "B": 0.0, "Ge": 0.0}, "threshold_shift_V": -4.254, "largest_force_left_eV_per_angstrom": 0.271, "dopants": {"B": {"effective_coordination_number": 3.26, "oxygen_bond_angstrom": 1.415, "share_of_its_oxygens_on_Si": 0.43, "share_of_its_oxygens_on_Hf": 0.29}, "Ge": {"effective_coordination_number": 4.08, "oxygen_bond_angstrom": 1.77, "share_of_its_oxygens_on_Si": 0.26, "share_of_its_oxygens_on_Hf": 0.61}}, "Si_O_Si_bridges": 42, "oxygens_on_one_Si": 11, "O_O_bonds": 0}, "structure_from_the_learned_potentials": {"cell_angstrom": [10.5, 10.5, 29.0], "elements": "O O O Si O Si O Si O O O Si Si O Si O Si O O Si O O O Si Si O O O Si Si O Si O Si O Si O Si O Si O O Si O Si O O O O Si O O O O O O O O O O Si O Si O Si O O O O O Si O Hf Hf O Hf O O O O O O Hf O Hf Hf O Hf O Hf O O O O O Hf Hf Hf O O Hf O Hf O O O O Hf Hf O O O Hf O O O Hf O O Hf O O O Hf O O O O O O Hf O Hf O O O Hf O O Hf O O Hf O O O O B Ge Ge Ge O Ge Ge O O B O O O O O O O Ge O O", "tags": "11101001101000111110100100000011100101010110010010110101001111001000111022211212212212111122111211121212112121212212112221222121211121221212122111111111111111111111111", "positions_angstrom": [[2.822, 5.655, 9.918], [4.617, 1.562, 11.782], [4.527, 0.007, 9.694], [3.048, 6.274, 8.46], [6.512, 7.291, 12.424], [3.704, 4.766, 5.994], [3.866, 1.414, 7.505], [4.446, 0.034, 11.347], [0.482, 8.909, 12.068], [5.513, 8.206, 5.38], [6.103, 5.641, 14.222], [8.765, 9.824, 6.313], [5.03, 0.634, 8.322], [2.208, 0.648, 5.556], [1.971, 8.802, 11.464], [5.732, 9.718, 11.864], [5.594, 7.975, 8.59], [8.298, 9.059, 11.642], [8.868, 1.766, 9.667], [8.962, 6.721, 6.504], [4.355, 5.8, 12.169], [8.94, 5.704, 7.783], [10.147, 10.12, 5.468], [2.835, 5.785, 11.549], [7.987, 1.631, 8.299], [7.657, 6.452, 5.533], [0.04, 3.918, 8.941], [5.44, 9.821, 7.43], [5.764, 9.775, 5.823], [8.961, 4.293, 8.58], [3.129, 9.833, 11.949], [6.786, 8.608, 11.477], [0.971, 1.332, 9.438], [3.611, 1.467, 5.905], [2.461, 5.691, 5.392], [5.171, 6.644, 13.29], [8.666, 0.412, 7.502], [9.811, 1.448, 13.563], [1.766, 6.825, 7.638], [0.854, 10.191, 9.137], [6.324, 6.992, 7.577], [8.102, 4.486, 9.936], [4.284, 1.878, 13.366], [6.371, 1.542, 8.372], [6.106, 6.777, 5.972], [9.978, 0.706, 12.095], [8.414, 3.063, 7.65], [5.112, 5.533, 5.569], [1.925, 9.229, 9.877], [1.471, 6.856, 6.029], [6.459, 8.29, 9.861], [9.937, 9.773, 9.812], [4.819, 0.511, 5.228], [4.39, 7.683, 14.173], [8.879, 8.308, 6.909], [5.09, 3.216, 13.749], [3.632, 4.993, 7.615], [3.628, 3.132, 5.582], [2.478, 8.049, 15.547], [10.236, 3.18, 11.312], [9.752, 9.751, 11.445], [4.308, 6.747, 16.469], [1.202, 9.896, 5.975], [1.726, 8.403, 5.495], [5.797, 4.118, 14.888], [1.096, 9.805, 7.579], [4.09, 7.516, 8.658], [7.354, 10.024, 5.496], [2.08, 2.07, 17.844], [1.907, 4.595, 12.113], [10.37, 2.474, 9.843], [10.402, 6.494, 5.762], [4.146, 9.423, 23.338], [9.403, 9.418, 23.35], [5.293, 0.67, 23.772], [3.139, 9.253, 19.7], [9.487, 5.288, 14.736], [0.367, 2.418, 21.954], [4.63, 0.537, 14.169], [5.618, 5.922, 21.953], [5.289, 4.173, 23.767], [7.088, 9.668, 14.856], [4.142, 5.92, 23.337], [8.149, 2.419, 21.767], [6.093, 0.954, 18.525], [1.484, 0.67, 22.236], [3.701, 4.629, 18.461], [8.888, 9.325, 15.671], [2.084, 0.662, 19.996], [8.159, 5.928, 19.6], [0.37, 9.42, 21.955], [8.144, 5.922, 21.766], [9.837, 1.983, 17.642], [1.78, 4.217, 20.115], [6.594, 6.066, 18.048], [1.479, 7.669, 22.232], [5.759, 4.196, 18.385], [2.841, 2.586, 19.515], [6.826, 7.74, 20.026], [2.853, 0.675, 23.711], [0.719, 0.572, 18.126], [0.046, 7.665, 23.765], [2.6, 6.059, 19.623], [5.288, 7.671, 23.769], [5.882, 1.019, 16.567], [7.498, 9.159, 17.713], [8.107, 0.671, 23.729], [5.715, 7.91, 18.119], [4.143, 2.42, 23.34], [4.814, 2.368, 19.11], [2.892, 5.917, 21.748], [10.274, 7.258, 16.505], [1.48, 4.168, 22.233], [2.898, 9.431, 21.75], [4.756, 8.946, 16.241], [5.624, 9.423, 21.958], [2.998, 5.166, 16.548], [9.254, 4.186, 19.749], [2.849, 4.172, 23.706], [9.401, 2.416, 23.35], [0.364, 5.917, 21.95], [9.363, 7.447, 19.452], [8.104, 7.671, 23.723], [6.734, 4.171, 22.249], [0.046, 4.167, 23.768], [2.701, 2.108, 13.399], [2.896, 2.418, 21.749], [2.746, 4.62, 14.63], [2.85, 7.672, 23.701], [9.741, 0.335, 14.696], [8.44, 9.23, 19.646], [7.236, 2.788, 18.107], [9.398, 5.916, 23.349], [4.157, 7.406, 19.345], [8.103, 4.17, 23.723], [8.153, 9.428, 21.767], [8.386, 6.342, 13.58], [0.05, 0.668, 23.77], [1.736, 7.767, 20.187], [6.738, 0.672, 22.252], [6.546, 4.507, 20.13], [5.623, 2.421, 21.959], [6.733, 7.672, 22.25], [7.855, 4.239, 12.754], [4.896, 9.823, 18.863], [2.359, 7.299, 11.789], [0.149, 9.622, 16.75], [3.926, 7.852, 15.61], [1.808, 3.588, 13.598], [5.593, 10.284, 15.422], [8.963, 3.286, 18.295], [1.058, 4.552, 16.57], [1.339, 8.152, 16.907], [10.149, 5.491, 16.351], [7.303, 3.522, 14.954], [0.259, 2.763, 13.864], [7.846, 3.237, 13.739], [9.979, 10.397, 19.456], [8.862, 4.882, 17.388], [5.028, 4.154, 16.283], [2.126, 9.37, 18.014], [1.96, 6.608, 17.776], [8.3, 2.038, 13.41], [8.997, 8.004, 14.247], [9.036, 4.452, 11.429], [9.412, 6.077, 11.888], [7.147, 0.41, 20.072]]}, "structure_after_r2SCAN": {"cell_angstrom": [10.5, 10.5, 29.0], "elements": "O O O Si O Si O Si O O O Si Si O Si O Si O O Si O O O Si Si O O O Si Si O Si O Si O Si O Si O Si O O Si O Si O O O O Si O O O O O O O O O O Si O Si O Si O O O O O Si O Hf Hf O Hf O O O O O O Hf O Hf Hf O Hf O Hf O O O O O Hf Hf Hf O O Hf O Hf O O O O Hf Hf O O O Hf O O O Hf O O Hf O O O Hf O O O O O O Hf O Hf O O O Hf O O Hf O O Hf O O O O B Ge Ge Ge O Ge Ge O O B O O O O O O O Ge O O", "tags": "11101001101000111110100100000011100101010110010010110101001111001000111022211212212212111122111211121212112121212212112221222121211121221212122111111111111111111111111", "positions_angstrom": [[2.828, 5.671, 9.923], [4.702, 1.636, 11.824], [4.56, 0.064, 9.714], [3.048, 6.274, 8.46], [6.471, 7.34, 12.371], [3.704, 4.766, 5.994], [3.866, 1.414, 7.505], [4.578, 0.11, 11.385], [0.597, 9.166, 12.127], [5.513, 8.206, 5.38], [6.029, 5.76, 14.21], [8.765, 9.824, 6.313], [5.03, 0.634, 8.322], [2.208, 0.648, 5.556], [2.045, 8.895, 11.483], [5.949, 9.879, 11.785], [5.609, 7.923, 8.648], [8.407, 8.984, 11.664], [8.855, 1.78, 9.663], [8.962, 6.721, 6.504], [4.292, 5.925, 12.207], [8.94, 5.704, 7.783], [10.147, 10.12, 5.468], [2.792, 5.839, 11.572], [7.987, 1.631, 8.299], [7.657, 6.452, 5.533], [0.04, 3.918, 8.941], [5.44, 9.821, 7.43], [5.764, 9.775, 5.823], [8.961, 4.293, 8.58], [3.306, 9.8, 11.936], [6.871, 8.633, 11.496], [0.953, 1.368, 9.439], [3.611, 1.467, 5.905], [2.461, 5.691, 5.392], [5.135, 6.809, 13.287], [8.666, 0.412, 7.502], [9.831, 1.423, 13.584], [1.766, 6.825, 7.638], [0.87, 10.227, 9.15], [6.324, 6.992, 7.577], [8.124, 4.512, 9.94], [4.345, 1.93, 13.422], [6.371, 1.542, 8.372], [6.106, 6.777, 5.972], [9.795, 0.834, 12.013], [8.414, 3.063, 7.65], [5.112, 5.533, 5.569], [1.982, 9.326, 9.889], [1.471, 6.856, 6.029], [6.502, 8.281, 9.869], [9.967, 9.777, 9.821], [4.819, 0.511, 5.228], [4.446, 8.028, 14.008], [8.879, 8.308, 6.909], [5.12, 3.274, 13.858], [3.632, 4.993, 7.615], [3.628, 3.132, 5.582], [2.638, 8.754, 15.492], [10.225, 3.269, 11.312], [9.779, 9.822, 11.464], [3.981, 6.812, 15.98], [1.202, 9.896, 5.975], [1.726, 8.403, 5.495], [5.783, 4.252, 14.957], [1.096, 9.805, 7.579], [4.09, 7.516, 8.658], [7.354, 10.024, 5.496], [2.305, 2.774, 17.83], [1.909, 4.644, 12.169], [10.35, 2.503, 9.884], [10.402, 6.494, 5.762], [4.389, 10.041, 23.351], [9.646, 10.036, 23.363], [5.536, 1.288, 23.785], [3.323, 9.87, 19.695], [9.744, 5.457, 14.69], [0.61, 3.036, 21.966], [4.731, 0.582, 14.184], [5.862, 6.54, 21.966], [5.532, 4.791, 23.78], [7.321, 10.223, 15.018], [4.385, 6.538, 23.35], [8.392, 3.037, 21.78], [6.276, 1.571, 18.516], [1.727, 1.288, 22.248], [3.899, 5.205, 18.545], [8.981, 9.482, 15.841], [2.304, 1.277, 19.951], [8.404, 6.494, 19.629], [0.613, 10.038, 21.968], [8.387, 6.54, 21.779], [10.018, 2.559, 17.576], [1.97, 4.833, 20.129], [6.701, 6.666, 18.037], [1.722, 8.287, 22.244], [5.933, 4.804, 18.416], [3.058, 3.215, 19.559], [7.079, 8.35, 20.072], [3.096, 1.293, 23.724], [0.952, 1.183, 18.116], [0.289, 8.283, 23.778], [2.747, 6.684, 19.614], [5.532, 8.289, 23.782], [5.754, 1.323, 16.616], [7.802, 9.664, 17.733], [8.35, 1.289, 23.742], [6.011, 8.543, 18.341], [4.387, 3.038, 23.353], [5.024, 2.956, 19.159], [3.135, 6.535, 21.761], [10.452, 7.774, 16.284], [1.723, 4.786, 22.246], [3.141, 10.049, 21.763], [5.042, 8.986, 16.252], [5.867, 10.041, 21.971], [2.986, 5.295, 16.628], [9.485, 4.76, 19.673], [3.092, 4.79, 23.719], [9.644, 3.034, 23.363], [0.607, 6.535, 21.963], [9.581, 8.034, 19.434], [8.347, 8.289, 23.736], [6.977, 4.789, 22.262], [0.289, 4.785, 23.78], [2.757, 2.136, 13.358], [3.14, 3.036, 21.762], [2.674, 4.532, 14.761], [3.093, 8.29, 23.714], [9.966, 0.151, 14.507], [8.752, 9.87, 19.699], [7.401, 3.358, 18.042], [9.641, 6.534, 23.362], [4.322, 7.992, 19.306], [8.346, 4.788, 23.736], [8.396, 10.046, 21.78], [8.257, 6.277, 13.775], [0.293, 1.286, 23.783], [1.934, 8.407, 20.188], [6.982, 1.29, 22.265], [6.796, 5.104, 20.12], [5.866, 3.039, 21.972], [6.977, 8.29, 22.263], [7.864, 4.161, 12.771], [5.123, 10.407, 18.935], [2.24, 7.339, 11.724], [0.25, 10.084, 16.89], [3.925, 8.121, 15.463], [1.822, 3.58, 13.637], [5.712, 10.492, 15.534], [9.133, 3.868, 18.226], [1.036, 5.026, 16.779], [1.549, 8.721, 16.894], [10.235, 6.016, 16.297], [7.351, 3.803, 15.019], [0.291, 2.731, 13.83], [7.886, 3.286, 13.867], [10.242, 11.08, 19.492], [8.915, 5.495, 17.348], [5.089, 4.373, 16.37], [2.37, 10.003, 17.958], [2.062, 7.182, 17.771], [8.34, 2.052, 13.756], [8.425, 7.915, 14.642], [9.017, 4.539, 11.476], [9.255, 6.17, 11.966], [7.385, 0.983, 20.005]]}, "run_times": ["melt and quench of 2 cells with the learned potential PET-MAD, 64 runs (167 atoms): 2,628 to 5,734 s each on 4 vCPUs (AMD EPYC, Intel Xeon).", "r²SCAN relaxation, 127 runs (167 atoms): 89 to 947 s each on 16 vCPUs (AMD EPYC, Intel Xeon).", "HSE06 single point, 4 runs (167 atoms): 550 to 1,149 s each on 16 vCPUs (AMD EPYC, Intel Xeon)."]}